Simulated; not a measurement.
{"formula": "Ca4Hf4O11", "space_group": "Pm", "property": "Raman spectrum", "method": {"name": "harmonic modes at Γ, from force constants, Born charges and Raman tensors by perturbation theory in r²SCAN, with Placzek's formula for a powder's areas at 532 nm and 300 K, off resonance", "program": "The DFT code, with our own scripts for the modes, their symmetries and their areas", "known_error": "In our tests on 40 insulators, half of 110 measured Raman lines were met within 1.4%, and nine in ten within 7%; the line of largest area was the one that is measured strongest in 8 of 10 crystals (whose spectra we took from memory), and no efficiency was set against a measured one."}, "notes": ["Strongest means of largest area. Widths aren't calculated, and a narrow line may stand taller.", "Only a few kinds of bond are examined in naming a mode's motion, so it may also stretch others.", "Polar modes are given at their transverse frequencies, with only the Raman area that is scattered within about 15 cm⁻¹ of those. Their longitudinal and oblique waves scatter at other frequencies, and are left out of the lines, the total and the shares.", "Stability away from Γ wasn't calculated.", "The values leave out spin–orbit coupling."], "caution": "Some of these results are doubtful; see the notes after them.", "structure": {"cell": {"a": 5.575, "b": 7.962, "c": 5.728, "beta": 89.97}, "sites": [["Ca", "1a", 0, 0, 0], ["Ca", "1a", 0.4799, 0, 0.4953], ["Ca", "1b", 0.4967, 0.5, 0.5778], ["Ca", "1b", 0.9656, 0.5, 0.0968], ["Hf", "2c", 0.4896, 0.2503, 0.0442], ["Hf", "2c", 0.989, 0.2503, 0.547], ["O", "1a", 0.5932, 0, 0.0866], ["O", "1a", 0.8892, 0, 0.5868], ["O", "1b", 0.0859, 0.5, 0.5077], ["O", "2c", 0.1902, 0.1968, 0.2475], ["O", "2c", 0.293, 0.1988, 0.7482], ["O", "2c", 0.69, 0.2998, 0.344], ["O", "2c", 0.789, 0.3025, 0.8454]], "relaxed_in": "r²SCAN", "starting_structure": "a calculated one from the Open Quantum Materials Database"}, "values": {"lines_allowed_by_symmetry": 54, "strongest_line_cm-1": 375, "strongest_line_percent_of_area": 13, "strongest_line_efficiency_1e-9_per_cm_per_sr": 580, "total_efficiency_1e-9_per_cm_per_sr": 4500, "lines": [{"frequency_cm-1": 80, "symmetry": "A″", "area_percent_of_strongest": 1, "kinetic_energy_and_motion": "Hf 67%, O 27%"}, {"frequency_cm-1": 84, "symmetry": "A″", "area_percent_of_strongest": 4, "kinetic_energy_and_motion": "Hf 74%, O 21%"}, {"frequency_cm-1": 106, "symmetry": "A′", "area_percent_of_strongest": 42, "kinetic_energy_and_motion": "Hf 49%, Ca 40%"}, {"frequency_cm-1": 109, "symmetry": "A′", "area_percent_of_strongest": 28, "kinetic_energy_and_motion": "Hf 43%, Ca 39%, O 18%"}, {"frequency_cm-1": 112, "symmetry": "A″", "area_percent_of_strongest": 10, "kinetic_energy_and_motion": "Hf 97%"}, {"frequency_cm-1": 122, "symmetry": "A′", "area_percent_of_strongest": 36, "kinetic_energy_and_motion": "O 41%, Ca 30%, Hf 29%"}, {"frequency_cm-1": 126, "symmetry": "A″", "area_percent_of_strongest": 10, "kinetic_energy_and_motion": "Ca 38%, Hf 35%, O 27%"}, {"frequency_cm-1": 139, "symmetry": "A′", "area_percent_of_strongest": 38, "kinetic_energy_and_motion": "Hf 41%, O 38%, Ca 21%"}, {"frequency_cm-1": 155, "symmetry": "A″", "area_percent_of_strongest": 6, "kinetic_energy_and_motion": "Ca 72%, O 25%"}, {"frequency_cm-1": 163, "symmetry": "A″", "area_percent_of_strongest": 17, "kinetic_energy_and_motion": "O 65%, Ca 21%"}, {"frequency_cm-1": 164, "symmetry": "A″", "area_percent_of_strongest": 6, "kinetic_energy_and_motion": "Ca 65%, O 26%"}, {"frequency_cm-1": 164, "symmetry": "A′", "area_percent_of_strongest": 39, "kinetic_energy_and_motion": "Ca 53%, O 30%, Hf 17%"}, {"frequency_cm-1": 169, "symmetry": "A′", "area_percent_of_strongest": 18, "kinetic_energy_and_motion": "Ca 55%, Hf 30%, O 15%"}, {"frequency_cm-1": 175, "symmetry": "A′", "area_percent_of_strongest": 28, "kinetic_energy_and_motion": "Hf 52%, Ca 34%"}, {"frequency_cm-1": 181, "symmetry": "A″", "area_percent_of_strongest": 8, "kinetic_energy_and_motion": "Hf 59%, O 40%"}, {"frequency_cm-1": 181, "symmetry": "A′", "area_percent_of_strongest": 13, "kinetic_energy_and_motion": "Ca 71%, O 15%"}, {"frequency_cm-1": 189, "symmetry": "A″", "area_percent_of_strongest": 6, "kinetic_energy_and_motion": "O 56%, Hf 33%"}, {"frequency_cm-1": 192, "symmetry": "A′", "area_percent_of_strongest": 9, "kinetic_energy_and_motion": "Ca 70%, Hf 22%"}, {"frequency_cm-1": 205, "symmetry": "A′", "area_percent_of_strongest": 13, "kinetic_energy_and_motion": "O 57%, Ca 42%"}, {"frequency_cm-1": 206, "symmetry": "A″", "area_percent_of_strongest": 7, "kinetic_energy_and_motion": "Hf 64%, O 29%"}, {"frequency_cm-1": 226, "symmetry": "A″", "area_percent_of_strongest": 8, "kinetic_energy_and_motion": "Ca 68%, O 31%"}, {"frequency_cm-1": 229, "symmetry": "A′", "area_percent_of_strongest": 21, "kinetic_energy_and_motion": "O 47%, Ca 38%"}, {"frequency_cm-1": 234, "symmetry": "A′", "area_percent_of_strongest": 17, "kinetic_energy_and_motion": "O 46%, Ca 36%, Hf 18%"}, {"frequency_cm-1": 243, "symmetry": "A″", "area_percent_of_strongest": 6, "kinetic_energy_and_motion": "Hf 43%, Ca 34%, O 23%"}, {"frequency_cm-1": 247, "symmetry": "A′", "area_percent_of_strongest": 10, "kinetic_energy_and_motion": "O 60%, Hf 23%, Ca 17%"}, {"frequency_cm-1": 249, "symmetry": "A′", "area_percent_of_strongest": 12, "kinetic_energy_and_motion": "O 57%, Ca 43%"}, {"frequency_cm-1": 251, "symmetry": "A′", "area_percent_of_strongest": 11, "kinetic_energy_and_motion": "O 50%, Ca 39%"}, {"frequency_cm-1": 261, "symmetry": "A′", "area_percent_of_strongest": 5, "kinetic_energy_and_motion": "Ca 43%, O 41%, Hf 16%"}, {"frequency_cm-1": 287, "symmetry": "A′", "area_percent_of_strongest": 12, "kinetic_energy_and_motion": "Ca 55%, Hf 25%, O 20%"}, {"frequency_cm-1": 294, "symmetry": "A″", "area_percent_of_strongest": 10, "kinetic_energy_and_motion": "O 73%, Ca 20%"}, {"frequency_cm-1": 313, "symmetry": "A′", "area_percent_of_strongest": 4, "kinetic_energy_and_motion": "O 68%, Hf 17%, Ca 15%"}, {"frequency_cm-1": 315, "symmetry": "A″", "area_percent_of_strongest": 2, "kinetic_energy_and_motion": "O 80%"}, {"frequency_cm-1": 318, "symmetry": "A″", "area_percent_of_strongest": 2, "kinetic_energy_and_motion": "O 82%"}, {"frequency_cm-1": 332, "symmetry": "A′", "area_percent_of_strongest": 9, "kinetic_energy_and_motion": "O 89%"}, {"frequency_cm-1": 344, "symmetry": "A′", "area_percent_of_strongest": 16, "kinetic_energy_and_motion": "O 84%"}, {"frequency_cm-1": 355, "symmetry": "A″", "area_percent_of_strongest": 15, "kinetic_energy_and_motion": "O 82%, Ca 18%"}, {"frequency_cm-1": 363, "symmetry": "A′", "area_percent_of_strongest": 35, "kinetic_energy_and_motion": "O 95%"}, {"frequency_cm-1": 375, "symmetry": "A′", "area_percent_of_strongest": 100, "kinetic_energy_and_motion": "O 91%"}, {"frequency_cm-1": 408, "symmetry": "A′", "area_percent_of_strongest": 6, "kinetic_energy_and_motion": "O 93%"}, {"frequency_cm-1": 416, "symmetry": "A′", "area_percent_of_strongest": 8, "kinetic_energy_and_motion": "O 96%"}, {"frequency_cm-1": 435, "symmetry": "A″", "area_percent_of_strongest": 1, "kinetic_energy_and_motion": "O 100%"}, {"frequency_cm-1": 452, "symmetry": "A′", "area_percent_of_strongest": 50, "kinetic_energy_and_motion": "O 87%"}, {"frequency_cm-1": 468, "symmetry": "A′", "area_percent_of_strongest": 27, "kinetic_energy_and_motion": "O 99%"}, {"frequency_cm-1": 488, "symmetry": "A″", "area_percent_of_strongest": 3, "kinetic_energy_and_motion": "O 99%; stretches Hf–O"}, {"frequency_cm-1": 493, "symmetry": "A″", "area_percent_of_strongest": 3, "kinetic_energy_and_motion": "O 99%; stretches Hf–O"}, {"frequency_cm-1": 509, "symmetry": "A′", "area_percent_of_strongest": 3, "kinetic_energy_and_motion": "O 99%; stretches Hf–O"}, {"frequency_cm-1": 520, "symmetry": "A″", "area_percent_of_strongest": 1, "kinetic_energy_and_motion": "O 99%; stretches Hf–O"}, {"frequency_cm-1": 526, "symmetry": "A″", "area_percent_of_strongest": 1, "kinetic_energy_and_motion": "O 99%; stretches Hf–O"}, {"frequency_cm-1": 531, "symmetry": "A′", "area_percent_of_strongest": 1, "kinetic_energy_and_motion": "O 99%; stretches Hf–O"}, {"frequency_cm-1": 589, "symmetry": "A″", "area_percent_of_strongest": "<1", "kinetic_energy_and_motion": "O 100%; stretches Hf–O"}, {"frequency_cm-1": 592, "symmetry": "A′", "area_percent_of_strongest": 27, "kinetic_energy_and_motion": "O 100%; stretches Hf–O"}, {"frequency_cm-1": 668, "symmetry": "A″", "area_percent_of_strongest": "<1", "kinetic_energy_and_motion": "O 98%; stretches Hf–O"}, {"frequency_cm-1": 771, "symmetry": "A′", "area_percent_of_strongest": 17, "kinetic_energy_and_motion": "O 100%; stretches Hf–O"}, {"frequency_cm-1": 790, "symmetry": "A″", "area_percent_of_strongest": "<1", "kinetic_energy_and_motion": "O 100%; stretches Hf–O"}], "optical_modes_by_where_symmetry_allows_them": {"Raman and infrared": "30A′ + 24A″"}, "mean_electronic_permittivity": 5.19}, "ground_state": {"method": "r²SCAN", "program": "dft", "energy_above_hull_meV_per_atom": 68, "magnetic_order": "none"}, "notes_on_the_results": {"notes": ["In the vibration at 375 cm⁻¹, with the largest move of an atom taken as 0.1 Å, the first-order changes of length include −0.01 to +0.03 Å for Hf–O (2.06 to 2.09 Å long, and changing most at 2.07) and −0.10 to +0.05 Å for Ca–O (2.32 to 2.73 Å long, and changing most at 2.33).", "For the three strongest lines, the sites with at least 15% of the kinetic energy are: O3 (59%) in the A′ line at 375 cm⁻¹; O6 (27%), O7 (23%) and O4 (19%) in the A′ line at 452 cm⁻¹; Hf2 (25%), Hf1 (25%) and Ca3 (20%) in the A′ line at 106 cm⁻¹. An element's sites are numbered in the structure's order.", "With a least direct gap of only 0.93 eV in r²SCAN, the Raman strengths are rough, and in our test a gap of 1.2 eV gave ZnO the wrong strongest line. They grow fast as a gap narrows, so any error in the gap shows in them, and a laser of 2.33 eV that is near the real gap, or above it, gives other strengths, by resonance.", "The remaining notes are on the crystal's structure and ground state.", "At its size, the gap in r²SCAN is typically 20 to 40% too narrow, by our tests, and can be under half the real one."]}, "run_times": {"this_property": ["r²SCAN DFPT Γ-point phonons, permittivity and Born charges with their ground state (19 atoms, 96 k-points, further k-points of its own for the field's response): 16 s on one H100 GPU.", "r²SCAN DFPT Raman tensors and χ⁽²⁾ with their ground state (19 atoms, 48 k-points, 336-point k-mesh for the density and further k-points of its own for the field's response): 12 min on 16 vCPUs (AMD EPYC).", "Together these used 3.1 vCPU-hours and 16 s of an H100."]}}